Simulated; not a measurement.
{"formula": "BaF2", "space_group": "Fm-3m", "property": "the electronic and static permittivities, Born charges and optical vibrations at Γ", "method": {"name": "the dielectric response, starting from the crystal as relaxed in r²SCAN0", "program": "our DFT code", "run_in": "r²SCAN0", "as_run": ["Our DFT code calculated the response to a field and the vibrations at Γ by perturbation theory in r²SCAN0, for the relaxed crystal."], "by_quantity": ["birefringence: r²SCAN0, of the electrons alone, at long wavelengths; in size", "refractive index: r²SCAN0, of the electrons alone, at long wavelengths"], "in_general": "Perturbation theory gives the electronic permittivity and, except in most magnets, the Born charges. Where it can't take the ground state's functional, another stands in. Harmonic vibrations give the ions' part. Against measurements, r²SCAN's electronic permittivity was typically 5% off (HSE06's 2%), at worst 31% high or 66% low, and the top frequency 3%. Across 120 crystals, r²SCAN's static permittivity was typically 4% off below 20, and 21% above. Our DFT code gives the electrons' response and force constants. A repeat uses VASP. Our own scripts take slopes where runs give only forces or Berry phases, impose symmetry and sum rules, find the modes, and apply Gonze and Lee's formulas."}, "notes": ["Our DFT code calculated the response to a field and the vibrations at Γ by perturbation theory in r²SCAN0, for the relaxed crystal."], "values": {"electronic_permittivity": 2.16, "static_permittivity": 7.3, "refractive_index": 1.47, "birefringence": 0, "lowest_optical_vibration_at_Γ_in_cm⁻¹": 189, "highest_vibration_at_Γ_without_the_longitudinal_shift_in_cm⁻¹": 246, "highest_vibration_at_Γ_with_the_longitudinal_shift_in_cm⁻¹": 348}, "structure": {"cell": {"a": 6.175}, "sites": [["Ba", "4a", 0, 0, 0], ["F", "8c", 0.25, 0.25, 0.25]], "relaxed_in": "r²SCAN0", "starting_structure": "a measured one from the Crystallography Open Database"}, "notes_on_the_results": {"notes": ["Electronic permittivity ε∞, with the ions held: 2.16. Well below the gap and above the vibrations, the mean gives a refractive index of 1.470.", "Born charges in e, as means over directions: Ba +2.56, F −1.28.", "Static permittivity, with the ions free and the cell held: 7.31. The ions' part comes from the vibration at 189 cm⁻¹, whose kinetic energy is 78% F and 22% Ba.", "Optical vibrations at Γ, without the longitudinal shift, in cm⁻¹: 189* (×3), 246 (×3). Those marked * are infrared-active. The lowest one's kinetic energy is 78% F and 22% Ba, and the highest one's 100% F. With the field that a long polar wave brings, the highest frequency in any direction is 348 cm⁻¹, and that vibration's kinetic energy is 78% F and 22% Ba."]}, "run_times": {"this_calculation": ["Our DFT code, r²SCAN0 DFPT Γ-point phonons with their ground state (3 atoms, 6×6×6 k-mesh): 37 s on 16 vCPUs (Intel Xeon).", "Our DFT code, r²SCAN0 single point (3 atoms, 4×4×4 k-mesh): 4 s on 16 vCPUs (Intel Xeon).", "Our DFT code, r²SCAN0 DFPT permittivity and Born charges with their ground state (3 atoms, 4×4×4 k-mesh): 14 s on 16 vCPUs (Intel Xeon).", "Together these used 15 vCPU-minutes."]}}